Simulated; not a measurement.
{"formula": "Cs4ZnS3", "space_group": "P2_1/c", "property": "orbital make-up of the electronic states", "method": {"name": "r²SCAN+rVV10, with Löwdin's projections of the states", "program": "our DFT code", "known_error": "In our tests on 61 crystals, our DFT code and VASP agreed within 0.05 eV on a centre and 1 point on a share nine times in ten, but another choice of orbitals often changes a share by 10 to 60% of itself, and typically moves a centre by 0.1 eV, or by 0.3 for an early metal's d and 0.7 for a metal's p."}, "notes": ["Our DFT code projects the states on free atoms' orbitals, made orthogonal by Löwdin's method, and our own script averages over energy, so counts and shares are approximate.", "A shell's centre is the mean energy of the middle 80% of its filled states, over all its element's atoms, and its marks are the means around their 10% and 90% points. Its count includes its share of the bonds, so a formally empty shell has one too.", "In our tests against measurement (in arXiv:1505.05245 and arXiv:2007.11150), r²SCAN put the d states of Zn and Cd 1.6 to 3.2 eV too high.", "Energies are from the valence-band top, and states are counted down to −17 eV. A shell may have gaps between its marks, so its centre is a mean and needn't be a level. Weight in a distant band can pull a mark far out, and the centre too.", "The shares of the highest filled and the lowest empty state are means over any states that are degenerate with them. Those within 0.3 eV can differ, since a flatter band nearby can outweigh that state.", "The empty d shell of Cs isn't projected on, so the other atoms' shares take in part of that weight.", "These states are calculated without spin–orbit coupling, which would split Cs 5p.", "The remaining notes are on the crystal's structure and ground state.", "The gap in r²SCAN+rVV10 is typically 20 to 30% too narrow, by our tests."], "caution": "Some of these results are doubtful; see the notes after them.", "values": {"filled_shells": {"Cs 5p": {"electrons_per_atom": 6.0, "centre_eV": -8.13, "lower_mark_eV": -8.6, "upper_mark_eV": -7.7}, "Zn 3d": {"electrons_per_atom": 10.0, "centre_eV": -5.7, "lower_mark_eV": -5.8, "upper_mark_eV": -5.6}, "S 3p": {"electrons_per_atom": 5.4, "centre_eV": -0.76, "lower_mark_eV": -2.7, "upper_mark_eV": -0.1}}, "shares_within_0.3_eV_of_the_valence_band_top_percent": {"S 3p": 90, "Zn 3d": 3, "the rest": 7}, "shares_within_0.3_eV_of_the_conduction_band_bottom_percent": {"S 3p": 4, "the rest": 96}, "shares_of_the_highest_filled_state_percent": {"S 3p": 91, "Zn 3d": 4, "the rest": 6}, "shares_of_the_lowest_empty_state_percent": {"S 3p": 1, "the rest": 99}}, "structure": {"cell": {"a": 8.35, "b": 19.284, "c": 8.162, "beta": 112.66}, "sites": [["Cs", "4e", 0.1429, 0.0662, 0.1495], ["Cs", "4e", 0.2037, 0.7107, 0.16], ["Cs", "4e", 0.3216, 0.5017, 0.1802], ["Cs", "4e", 0.3384, 0.1965, 0.7975], ["Zn", "4e", 0.2807, 0.6145, 0.7835], ["S", "4e", 0.0241, 0.5995, 0.8078], ["S", "4e", 0.2985, 0.601, 0.5176], ["S", "4e", 0.4827, 0.1454, 0.4773]], "relaxed_in": "r²SCAN+rVV10", "starting_structure": "a guess, made by putting other elements into another crystal's structure, and relaxing or resizing it with learned potentials"}, "ground_state": {"method": "r²SCAN+rVV10", "program": "our DFT code", "energy_above_hull_meV_per_atom": 6, "magnetic_order": "none"}, "notes_on_the_results": {"notes": ["The highest energy at which Cs 5p holds most of the states is −7.59 eV, and the next band begins 1.80 eV above that.", "The rest of the states lies in shells that aren't named, such as most elements' outer s, or in no orbital, as between the atoms. At the conduction-band bottom it is so large that the named shells are a poor description. Most metals' empty p shells aren't projected on, so their neighbours' counts and shares take in part of that weight."]}, "run_times": {"this_property": ["Our DFT code, r²SCAN+rVV10 single point with density of states (32 atoms, 48 k-points, 192-point k-mesh for the density of states): 4.5 min on 16 vCPUs (Intel Xeon)."]}}